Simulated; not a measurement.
{"film": "amorphous In₂O₃", "defect": "one H in an oxygen vacancy", "method": "Plane-wave PAW DFT in VASP 6.6.1, with the potentials In_d, Ga_d_GW, Zn, O and H, at 450 eV, in a periodic amorphous cell of about 72 metal atoms, made self-consistent at the one k-point (¼, ¼, ¼). Each run begins with a rough one in PBEsol, which in a charged cell gives a BRMIX warning, as it starts from neutral atoms. Every run is a single point at a structure that r²SCAN relaxed in our DFT code, in a cell that a learned potential had quenched. A defect's structure is a minimum from a search about one site. It needn't be the lowest there, nor its charge the stable one. The cell has one defect for about 100 O, and a uniform background cancels any charge. Its O are matched to the perfect film's by the least movement, which also names any vacant site, and a distance from the defect is from the nearest of that site and its H. r²SCAN and LAK are meta-GGAs, and HSE06 is a screened hybrid. A quadrupole coupling, as NMR sees it, is C_Q = eQV_zz/h, where V_zz is the largest principal value in size of the electric field gradient at the nucleus, with the atoms at rest and no spin. η is that tensor's asymmetry, from 0 to 1, and near 1 the sign of C_Q means little. Q is 2.85783 for ²H, −25.58 for ¹⁷O, 772 for ¹¹⁵In, 107 for ⁷¹Ga and 122 for ⁶⁷Zn, in mb (Pyykkö, Mol. Phys. 116, 1328, 2018), the last good to 8%. The cores are frozen, so their polarisation is left out. The atoms described are any H, any hydroxyl's O, the nearest metal to any H on metal and, where electrons are trapped, the nearby metal or pair of metals whose spheres gain most s electrons in r²SCAN. Beside an H, those must also match the metals that hold the electrons in our DFT code. If that leaves no O or no metal, the most changed one is added, which is that within 4 Å whose 1s level the defect moves most, up or down. In, Ga and Zn count as bonded to O within 2.65, 2.35 and 2.5 Å, and to H within 2.45, 2.2 and 2.25, and H to O within 1.3.", "film's_making": "The film is modelled by 7 cubic, periodic and stoichiometric cells of 180 atoms, with no surface and no hydrogen of their own. A learned potential cooled each from a melt, at 30 K/ps from 1,900 to 700 K, at no pressure. Most compositions were cooled more slowly, but those like this one then tend to crystallise. 5 more of this film's cells were dropped for beginning to crystallise. r²SCAN relaxed the cells to zero pressure, though a cube keeps a shear stress of about 1 GPa, and aged them: it put a vacancy (neutral, and +2) or a proton at each O, or a hydride beside each metal atom, relaxed, undid that and relaxed again, and kept any form that was over 0.04 eV lower with no O–O or metal–metal bond. A wider search can still find lower ones. A sputtered or ALD film isn't made so, and its structure may differ.", "known_errors": "Against PySCF's r²SCAN with all electrons in 11 small molecules, the gradients at In, Ga and Zn were on average 10 to 12% too small with the usual potentials, and 2 to 4% with semicore ones, which free the next s and p shells. With either they were about 4% too small at O, and 3% too large at H. In four cells of amorphous InGaZnO₄, semicore potentials raised In's by 10%, Ga's by 9% and Zn's by 4%. No value here is corrected for that. In five defects' cells with the usual potentials, a cutoff of 600 eV or four k-points moved an element's in r²SCAN by under 1% on average. No larger cell was tried, and no second code has repeated a film.", "lab_check": "Against seven measured couplings of Zn, Ga and O in crystalline oxides and hydroxides, r²SCAN's median miss was 20%, which misses our bar of 15%, LAK's 20% and HSE06's 18%. r²SCAN's were 20 to 26% too small at three Ga, 43% at the one Zn, and up to 17% too large at three O. With semicore potentials, which we tried afterwards, its median miss was 18%. We found none at In or H, or in a film.", "series": "Quadrupole couplings: single H atoms in oxygen vacancies in amorphous In₂O₃", "cell": {"name": "cell 5, site 125", "atoms_with_no_defect": "In72 O108", "side_Å": 13.43, "film's_density_g/cm³": 6.77}, "charge": "+1", "hydrogen_is": "H on metal", "metals_about_the_vacant_site_in_the_perfect_film": "In4", "atoms_within_4_Å_of_the_defect_or_described_below,_by_their_numbers_in_this_cell,_xyz_in_Å": "the vacant site: -0.46 -0.64 0.97; H 179: 0.00 0.00 0.00; In 39: -1.27 1.38 0.25; In 61: 1.83 -0.73 0.26; O 155: -2.76 -0.15 0.34; In 0: -2.35 -2.23 1.08; In 10: -1.06 -0.45 3.45; O 142: -1.21 1.37 2.50; O 149: 1.82 0.30 2.02; O 77: 0.98 -2.33 -1.15; O 90: 0.25 2.86 0.83; O 139: 2.63 -0.20 -1.57; O 157: 0.10 -2.10 3.62; O 74: -1.04 2.27 -1.85; O 104: -2.12 -2.42 -1.12; O 146: 2.02 -2.74 1.14; O 129: -2.83 -1.63 3.05; O 105: -1.14 -3.88 1.45; In 52: -0.32 -1.99 -2.69; In 30: 0.93 1.97 2.85; In 27: 0.41 -3.92 0.06; O 111: -1.45 -0.45 -3.28; In 24: 0.74 3.35 -1.37; O 125: 2.57 2.57 -0.71", "nuclei": [{"nucleus": "²H of atom 179", "is": "an H on metal", "neighbours_(and_how_many_O_each_metal_has)": "In at 1.89 Å (5 O), In at 1.98 Å (5 O); nearest O at 2.74 and 2.77 Å", "C_Q_MHz": {"r²SCAN": 0.06, "LAK": 0.062, "HSE06": 0.062}, "η": {"r²SCAN": 0.07, "LAK": 0.07, "HSE06": 0.07}}, {"nucleus": "¹⁷O of atom 155", "is": "the most changed O within 4 Å", "neighbours_(and_how_many_O_each_metal_has)": "In at 2.13 Å (5 O), In at 2.15 Å (6 O), In at 2.25 Å (5 O), In at 2.35 Å (6 O)", "from_the_defect_Å": 2.44, "in_the_perfect_film": "In at 2.10 Å (6 O), In at 2.11 Å (6 O), In at 2.23 Å (6 O), In at 2.32 Å (6 O)", "moved_from_there_Å": 0.28, "in_the_perfect_film_in_r²SCAN": {"C_Q_MHz": 2.79, "η": 0.47}, "C_Q_MHz": {"r²SCAN": 2.57, "LAK": 2.26, "HSE06": 2.81}, "η": {"r²SCAN": 0.56, "LAK": 0.65, "HSE06": 0.53}}, {"nucleus": "¹¹⁵In of atom 39", "is": "the nearest metal to an H on metal", "neighbours": "O at 2.13, 2.18, 2.20, 2.25 and 2.29 Å; H at 1.89 Å; nearest metal In at 3.21 Å", "from_the_defect_Å": 1.89, "in_the_perfect_film": "O at 2.11, 2.20, 2.20, 2.23, 2.25 and 2.35 Å; nearest metal In at 3.20 Å", "moved_from_there_Å": 0.15, "in_the_perfect_film_in_r²SCAN": {"C_Q_MHz": 202, "η": 0.76}, "C_Q_MHz": {"r²SCAN": 164, "LAK": 163, "HSE06": 172}, "η": {"r²SCAN": 0.1, "LAK": 0.09, "HSE06": 0.13}}], "other_atoms_within_4_Å": {"columns": "the atom (and its neighbours), its distance from the defect in Å, C_Q in MHz in the perfect film in r²SCAN, the same here in r²SCAN, LAK and HSE06, and η here in r²SCAN", "rows": ["In 61 (5 O and 1 H, was 5 O) 1.98 209 -264 -262 -281 0.47", "In 0 (5 O, was 6 O) 2.47 74 266 262 283 0.32", "In 10 (5 O, was 6 O) 2.56 -262 -289 -288 -307 0.49", "O 142 (In4) 2.63 -1.20 -1.68 -1.66 -1.70 0.56", "O 149 (In3) 2.68 4.99 4.27 3.81 4.58 0.77", "O 77 (In4) 2.78 2.62 2.76 2.51 2.95 0.48", "O 90 (In4) 2.98 -3.40 -2.84 -2.68 -2.98 0.85", "O 139 (In3) 3.06 4.76 4.81 4.31 5.15 0.51", "O 157 (In3) 3.08 5.34 5.66 5.31 5.91 0.49", "O 74 (In4) 3.11 -1.39 1.48 1.41 1.55 0.84", "O 104 (In4) 3.21 1.89 2.18 2.07 2.31 0.37", "O 146 (In4) 3.26 -0.53 -0.65 -0.71 -0.63 0.46", "O 129 (In3) 3.30 4.78 5.39 4.92 5.75 0.70", "O 105 (In3, was In4) 3.35 4.55 5.34 5.01 5.60 0.29", "In 52 (5 O) 3.36 -242 -266 -265 -281 0.58", "In 30 (6 O) 3.51 -184 -167 -167 -175 0.20", "In 27 (5 O) 3.52 257 246 244 259 0.08", "O 111 (In3) 3.62 5.81 5.57 5.14 5.85 0.52", "In 24 (6 O) 3.70 -208 -200 -197 -210 0.43", "O 125 (In3) 3.70 4.92 4.67 4.38 4.83 0.28"]}, "run_times": ["r²SCAN ground state, with core levels and field gradients, in VASP, 2 runs (180 atoms): 632 to 911 s each on 16 vCPUs (AMD EPYC).", "LAK ground state, with core levels and field gradients, in VASP (180 atoms): 703 s on 16 vCPUs (Intel Xeon).", "HSE06 ground state, with core levels and field gradients, in VASP (180 atoms): 2,941 s on 16 vCPUs (AMD EPYC)."]}